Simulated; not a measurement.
{"formula": "GaCr3TiSe8", "space_group": "R3m", "property": "lattice thermal conductivity", "of": {"temperature_K": 300}, "method": {"name": "the phonons' Boltzmann equation with three-phonon, four-phonon and isotope scattering but none by spins, and wave-like tunnelling between branches, on forces from r²SCAN", "program": "The DFT code, phono3py 4.13 and FourPhonon 1.3, with our own scripts for the force constants", "known_error": "In our test of r²SCAN near 300 K on 44 crystals that are bonded in three dimensions, it lay typically 13% above single crystals' measured values and 50% above polycrystals', and one in ten was off by a factor of 2. None of those was a metal or a magnet, or held hydrogen."}, "notes": ["The crystal is taken as perfectly ordered, and any mixing of its elements on one kind of site, as in a solid solution, would usually lower the conductivity, and greatly if their masses differ widely.", "The conductivity is a mean over directions, for the perfect lattice as it is at 0 K, whether or not that survives to this temperature.", "The force constants were fitted to the forces in 54 randomly displaced supercells, with Born charges found by perturbation theory with PBEsol+U, on the crystal as relaxed in that, with a U of 2.8 eV on Cr.", "The forces are those of the antiferromagnetic state that was calculated, at 0 K. Heat that the spins carry is left out, and so is their scattering of phonons. That scattering would lower the lattice's part, above all where the spins are disordered. In our test at 300 K, MnF₂, MnO and MnTe, and NiO and Fe₂O₃ with a U, came out at 0.7 to 1.4 times their measured conductivities, but Cr₂O₃ at 3.4 times.", "The strongest bonds set the cubic forces' share, which says little of a loosely held atom.", "The carriers' medians are weighted by the heat that each mode carries, and that of the free path needn't be the product of the other two. These medians follow whichever modes still carry the heat, so more scattering can raise them.", "Branches are counted from the lowest at each wavevector.", "The phonons' mesh has 729 wavevectors, and a listed mode's share of the heat is that of all its equivalent wavevectors together. The modes nearest Γ also stand for the longer waves that the mesh misses, so their shares, and those of the lowest frequencies, depend on the mesh.", "Tunnelling between branches is in the conductivity, and is left out of the shares of the heat and of the medians.", "The grains' walls are taken to scatter every phonon. The values by axis within one grain include tunnelling.", "An element's sites are numbered in the order in which the structure lists them.", "The heat capacity and the diffusivity too are the vibrations' alone.", "Wavevectors q are in the reciprocal axes of the conventional cell.", "The remaining notes are on the crystal's structure and ground state.", "r²SCAN can choose the wrong magnetic order, or give one to a crystal that really has none."], "caution": "The crystal's structure or ground state is in some doubt; see the notes after the results.", "structure": {"cell": {"a": 7.411, "c": 17.917}, "sites": [["Ga", "3a", 0, 0, 0], ["Cr", "9b", 0.1587, 0.8413, 0.4576], ["Ti", "3a", 0, 0, 0.6002], ["Se", "3a", 0, 0, 0.3786], ["Se", "3a", 0, 0, 0.8647], ["Se", "9b", 0.153, 0.847, 0.7085], ["Se", "9b", 0.1675, 0.8325, 0.2026]], "relaxed_in": "r²SCAN", "starting_structure": "a guess, made by putting other elements into another crystal's structure, and relaxing or resizing it with learned potentials"}, "values": {"conductivity_W_per_m_K": 8.2, "conductivity_by_axis_W_per_m_K": {"a": 8.5, "b": 8.5, "c": 7.6}, "isotopically_pure_conductivity_W_per_m_K": 8.4, "conductivity_in_100_nm_grains_W_per_m_K": 3.7, "conductivity_by_axis_within_one_100_nm_grain_W_per_m_K": {"a": 3.8, "b": 3.8, "c": 3.4}, "frequency_below_which_heat_is_carried_in_100_nm_grains_cm-1": {"50%": 53, "90%": 108}, "percent_of_heat_by_the_lowest_three_branches_in_100_nm_grains": 82, "lattice_thermal_diffusivity_mm2_per_s": 4.7, "isochoric_heat_capacity_MJ_per_m3_K": 1.77, "heat_carriers": {"median_free_path_nm": 130, "median_speed_km_per_s": 2.4, "median_lifetime_ps": 45, "percent_of_heat_capacity_that_carries_half_the_heat": 0.68}, "frequency_below_which_heat_is_carried_cm-1": {"50%": 41, "90%": 75}, "percent_of_heat_by_frequency_cm-1": {"0 to 20": 10, "20 to 40": 39, "40 to 60": 30, "60 to 80": 13, "80 to 100": 2, "100 to 120": 3, "over 120": 3}, "percent_of_heat_by_branch": {"1": 25, "2": 37, "3": 29, "4": 1, "5": 1, "6": 1, "7 to 39": 6}, "modes_that_carry_the_most_heat": [{"branch": 3, "at": "q = (1/9, 0, 0)", "equivalent_wavevectors": 6, "frequency_cm-1": 26, "speed_km_per_s": 4.4, "lifetime_ps": 140, "percent_of_heat": 6.7}, {"branch": 2, "at": "q = (1/9, 0, 0)", "equivalent_wavevectors": 6, "frequency_cm-1": 15, "speed_km_per_s": 2.5, "lifetime_ps": 270, "percent_of_heat": 4.3}, {"branch": 1, "at": "q = (1/9, 0, 0)", "equivalent_wavevectors": 6, "frequency_cm-1": 13, "speed_km_per_s": 2.3, "lifetime_ps": 220, "percent_of_heat": 3.0}, {"branch": 3, "at": "q = (0, 0, 1/3)", "equivalent_wavevectors": 2, "frequency_cm-1": 27, "speed_km_per_s": 4.3, "lifetime_ps": 140, "percent_of_heat": 2.6}, {"branch": 2, "at": "q = (1/9, 0, 1/3)", "equivalent_wavevectors": 6, "frequency_cm-1": 22, "speed_km_per_s": 2.6, "lifetime_ps": 160, "percent_of_heat": 2.6}, {"branch": 3, "at": "q = (1/9, 0, 1/3)", "equivalent_wavevectors": 6, "frequency_cm-1": 36, "speed_km_per_s": 4.1, "lifetime_ps": 63, "percent_of_heat": 2.5}, {"branch": 2, "at": "q = (0, 1/9, 1/3)", "equivalent_wavevectors": 6, "frequency_cm-1": 22, "speed_km_per_s": 2.6, "lifetime_ps": 150, "percent_of_heat": 2.4}, {"branch": 1, "at": "q = (0, 1/9, 1/3)", "equivalent_wavevectors": 6, "frequency_cm-1": 22, "speed_km_per_s": 2.5, "lifetime_ps": 150, "percent_of_heat": 2.3}], "heat_capacity_weighted_anharmonic_linewidth_percent_of_frequency": 0.66, "cubic_forces_at_classical_thermal_displacements_percent_of_harmonic": 17, "four_phonon_percent_of_heat_carrying_phonons_scattering": 3, "tunnelling_percent_of_conductivity": 1}, "ground_state": {"method": "r²SCAN", "program": "dft", "energy_above_hull_meV_per_atom": 0, "magnetic_order": "antiferromagnetic", "kind_of_order_is_decided_in_this_method": false}, "notes_on_the_results": {"notes": ["The conductivity would be 3% higher without four-phonon scattering, and 1% lower in the relaxation-time approximation.", "Our own correction for the longest sound waves, which phono3py's mesh samples poorly, gives 13% of the conductivity.", "By the fitted force constants, the lowest optical mode at Γ is 87 cm⁻¹, with 68% of its kinetic energy on Se (48% on Se4), 15% on Ti and 14% on Cr; and the lowest mode of the waves that double the cell, at q = (0, 0, 3/2), is 49 cm⁻¹, moving the atoms mostly perpendicular to c, with 71% of its kinetic energy on Se (27% on Se4 and 20% on Se3) and 24% on Cr. A mode can be low because its atoms are heavy, so these shares needn't show which atom is held most loosely.", "A separate calculation of its harmonic spectrum, by frozen waves, found no imaginary mode at its own wavevectors.", "The remaining notes are on the crystal's structure and ground state.", "The magnetic order is undecided, since the lowest states are too close to rank with confidence.", "The gap depends on the order: in r²SCAN and on the same k-points, another state, with a net moment of 9.0 μB per formula unit, has a gap that is 0.47 eV narrower.", "Without a U, the gap in r²SCAN of a compound with moments on an open d shell can be several times too narrow."]}, "run_times": {"this_property": ["Drawing of randomly displaced supercells: 2 s on 4 vCPUs (AMD EPYC).", "r²SCAN single point, 58 runs (spin-polarised): from 45 s (78 atoms, 6 k-points) to 3.7 min (130 atoms, 2×2×2 k-mesh) on 16 vCPUs (AMD EPYC), summing to 1.9 h.", "PBEsol+U single point (26 atoms, 25 k-points, spin-polarised): 23 s on 4 vCPUs (AMD EPYC).", "PBEsol+U single point, 2 runs (26 atoms, spin-polarised): 20 s (128 k-points) and 25 s (108 k-points) on 16 vCPUs (AMD EPYC).", "PBEsol+U relaxation (26 atoms, 32 k-points, spin-polarised, 7 steps): 37 s on 16 vCPUs (AMD EPYC).", "PBEsol+U single point with band energies, 2 runs (26 atoms, 108 k-points, spin-polarised): 21 s (bands at 3 k-points) and 67 s (bands at 46 k-points) on 16 vCPUs (AMD EPYC).", "PBEsol+U DFPT permittivity and Born charges with their ground state (26 atoms, 108 k-points, further k-points of its own for the field's response, spin-polarised): 6.0 min on 16 vCPUs (AMD EPYC).", "phono3py and FourPhonon, phonon Boltzmann transport with three-phonon scattering and randomly sampled four-phonon processes, after a fit of force constants to given forces (13 atoms, 729 three-phonon q-points): 4.7 min on 16 vCPUs (AMD EPYC).", "Together these used 34 vCPU-hours."]}}